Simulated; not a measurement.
{"guest": "Sn", "face": "hexagonal MoSi₂(10-11)", "about": "Sn in place of Mo, from the face inwards. That bears on whether it gathers at the face of a growing film of MoSi2, or is buried in it. The face was cut from the crystal with a = 4.61, c = 6.60 Å, with Si outermost.", "method": "Plane-wave PAW DFT in VASP 6.6.1, with its usual datasets at 450 eV. rev-vdW-DF2 made the structures, from the proposals of the learned potential PET-MAD. RPBE, BEEF-vdW and r²SCAN+rVV10 are single points on those, with all lengths scaled to each one's own lattice. The face is an ideal one, in a small cell with no other defect, and energies are electronic unless they say otherwise. The slab is Mo18Si40, 10.2 Å thick with its lowest 18 atoms held, in a cell of 0.71 nm² by 23.8 Å. Its k-mesh is 3×3 for structures and 4×4 shifted for energies, which are extrapolated from a Gaussian smearing of 0.2 eV, and have a dipole correction. The slab's runs have no spin, and each state was tested for a magnet from one start in rev-vdW-DF2. Against rev-vdW-DF2's, lengths are +0.5% in RPBE, +0.0% in BEEF-vdW, -0.5% in r²SCAN+rVV10. The guest is counted from solid α-Sn, and the atom that it replaces from solid Mo, which needn't be in equilibrium with this compound.", "search": "One Mo atom was replaced in each of 4 of its planes. At each site, PET-MAD relaxed 32 starts up to 1.5 Å off the site, and DFT the lowest one or two that stayed within 2.4 Å of it and left the other atoms on theirs. Any structure in which whole planes of the film had slid was set aside, even if lower, since these values are for the unfaulted film. The guest may be lower between the atoms, on top of the face, or where a neighbour has filled the site, none of which is sought here, and nor is any barrier.", "known_errors": ["Our check against measurements, mostly quoted ones, had only lone atoms in pure metals, with no halogen and only two on a lattice site. It added the interstitials' zero-point energies. For the deepest H's energy against the enthalpy of solution in the bulk, in 14 cases (H), rev-vdW-DF2 was off by a mean 0.11 eV (24% of their mean size), and by 21% in the changes between them, which met our mark. The first figure is 42% in RPBE, 52% in BEEF-vdW and 23% in r²SCAN+rVV10. For the face's state against the deepest, beside the enthalpy of segregation, in 15 cases (C, S, Si and H), rev-vdW-DF2 was off by a mean 0.29 eV (23% of their mean size), and by 56% in the changes between them, which missed our mark. The first figure is 25% in RPBE, 25% in BEEF-vdW and 30% in r²SCAN+rVV10. Those on a lattice site were off by 0.70 eV (50%) and 0.75 eV (79%), against measurements that we had marked beforehand as weak.", "In random samples, the differences between a case's states and tops moved by a mean 0.01 eV (1% of their mean size) and at most 0.10 eV, in 174 cases, with two more k-points each way in rev-vdW-DF2. Lone atoms' formation energies then moved by a mean 0.01 eV (1% of their mean size) and at most 0.14 eV, in 171 cases. The Bader charges' grid wasn't tested.", "Our DFT code, a second code with its own datasets, differed on the energies between states and tops by a mean 0.02 eV (1% of their mean size) and at most 0.14 eV, in 122 cases, and in r²SCAN+rVV10 by a mean 0.02 eV (1% of their mean size) and at most 0.15 eV, in 122 cases. It didn't repeat the formation energies.", "On lattice sites, a larger slab moved those differences in rev-vdW-DF2 by a mean 0.11 eV (13% of their mean size) and at most 0.53 eV, in 18 cases, and the formation energies by a mean 0.09 eV (5% of their mean size) and at most 0.59 eV, in 20 cases.", "Between the atoms, a larger slab moved those differences in rev-vdW-DF2 by a mean 0.08 eV (4% of their mean size) and at most 0.37 eV, in 9 cases, and the formation energies by a mean 0.05 eV (4% of their mean size) and at most 0.20 eV, in 9 cases.", "With three times the starts, on the same potential, 1 of 119 states and 1 of 15 tops were new or over 0.05 eV lower."], "sites": [{"site_under_the_outermost_atoms_Å": 1.2, "the_guest_lies": "beside or over the vacancy, rather than in it", "formation_energy_eV": {"rev-vdW-DF2": 1.6, "RPBE": 1.78, "BEEF-vdW": 1.8, "r²SCAN+rVV10": 1.9, "range": "0.30 eV, 17% of their mean size", "signs": "agree"}, "energy_over_that_at_4.6_Å_eV": {"rev-vdW-DF2": -3.54, "RPBE": -3.47, "BEEF-vdW": -3.6, "r²SCAN+rVV10": -3.71, "range": "0.24 eV, 7% of their mean size", "signs": "agree"}, "in_rev-vdW-DF2": {"move_off_the_site_Å": 1.41, "height_over_the_clean_face's_outermost_atoms_Å": 0.04, "nearest_neighbours_Å": {"Si": [2.72, 2.83, 2.88, 3.04, 3.29], "Mo": [3.04]}, "bader_charge_e": 0.29, "largest_move_of_a_film_atom_Å": 0.53, "it_and_its_neighbours_Å": "Sn 0.00 0.00 0.04; Si 1.58 2.18 -0.35; Si -0.67 -2.75 0.15; Si -1.88 2.18 0.02; Si 0.75 -1.83 -2.26; Mo 2.51 -0.08 -1.66; Si -3.02 -0.48 -1.17"}}, {"site_under_the_outermost_atoms_Å": 1.7, "outcome": "No minimum was found with the guest on that site. DFT's starts ended 3 with the guest over 2.4 Å from the site."}, {"site_under_the_outermost_atoms_Å": 2.4, "the_guest_lies": "in the site", "formation_energy_eV": {"rev-vdW-DF2": 4.45, "RPBE": 4.61, "BEEF-vdW": 4.71, "r²SCAN+rVV10": 4.87, "range": "0.42 eV, 9% of their mean size", "signs": "agree"}, "energy_over_that_at_4.6_Å_eV": {"rev-vdW-DF2": -0.69, "RPBE": -0.64, "BEEF-vdW": -0.68, "r²SCAN+rVV10": -0.74, "range": "0.10 eV, 15% of their mean size", "signs": "agree"}, "in_rev-vdW-DF2": {"move_off_the_site_Å": 0.23, "height_over_the_clean_face's_outermost_atoms_Å": -2.27, "nearest_neighbours_Å": {"Si": [2.69, 2.69, 2.71, 2.75, 2.75, 2.77, 2.78, 2.79, 3.05, 3.13], "Mo": [3.04, 3.12, 3.17]}, "bader_charge_e": 0.29, "largest_move_of_a_film_atom_Å": 0.49, "it_and_its_neighbours_Å": "Sn 0.00 0.00 -2.27; Si 2.59 0.69 -2.13; Si -1.31 -0.40 0.05; Si 1.28 0.25 0.12; Si 1.27 -2.16 -3.39; Si -1.34 -1.67 -4.00; Si 1.27 0.33 -4.71; Si -0.10 2.52 -3.44; Si -2.70 0.40 -2.81; Mo 1.05 2.65 -1.21; Si -0.04 -2.63 -0.74; Mo 2.35 -1.75 -1.18; Si -1.40 2.23 -0.57; Mo -1.27 0.82 -5.05"}}, {"site_under_the_outermost_atoms_Å": 4.6, "the_guest_lies": "in the site", "formation_energy_eV": {"rev-vdW-DF2": 5.13, "RPBE": 5.25, "BEEF-vdW": 5.4, "r²SCAN+rVV10": 5.6, "range": "0.47 eV, 9% of their mean size", "signs": "agree"}, "in_rev-vdW-DF2": {"move_off_the_site_Å": 0.13, "height_over_the_clean_face's_outermost_atoms_Å": -4.43, "nearest_neighbours_Å": {"Si": [2.68, 2.73, 2.76, 2.77, 2.79, 2.83, 2.87, 2.89, 2.89, 2.93], "Mo": [3.11, 3.12, 3.19, 3.21]}, "bader_charge_e": 0.35, "largest_move_of_a_film_atom_Å": 0.35, "it_and_its_neighbours_Å": "Sn 0.00 0.00 -4.43; Si 1.88 1.84 -3.91; Si -2.62 -0.74 -4.59; Si -0.07 -2.52 -3.30; Si 1.94 -0.54 -2.53; Si -1.20 -0.32 -6.93; Si -0.02 2.51 -5.75; Si 1.40 -2.12 -5.76; Si -1.43 2.22 -3.24; Si 1.38 0.46 -6.94; Si -1.39 -0.33 -1.87; Mo 3.03 -0.26 -5.09; Mo 0.50 1.41 -1.69; Mo -1.13 -2.71 -5.68; Mo -2.49 1.66 -5.60"}}], "doubts": ["Some of these results are doubtful; see the notes after them."], "notes_on_the_results": {"doubts": ["The state at 2.4 Å isn't the lowest that was found. A structure with one of the film's atoms moved by over 1.5 Å lies 2.70 eV lower, in rev-vdW-DF2 on the structures' mesh, and such structures weren't sought for themselves."]}, "run_times": ["rev-vdW-DF2 single points on a crystal at several volumes in VASP, 3 runs (1 to 9 atoms): 353 to 502 s each on 16 vCPUs (AMD EPYC, Intel Xeon).", "RPBE single points on a crystal at several volumes in VASP, 3 runs (1 to 9 atoms): 25 to 166 s each on 16 vCPUs (AMD EPYC, Intel Xeon).", "BEEF-vdW single points on a crystal at several volumes in VASP, 3 runs (1 to 9 atoms): 406 to 733 s each on 16 vCPUs (AMD EPYC, Intel Xeon).", "r²SCAN+rVV10 single points on a crystal at several volumes in VASP, 3 runs (1 to 9 atoms): 94 to 584 s each on 16 vCPUs (AMD EPYC).", "a search with the learned potential PET-MAD, 5 runs (58 atoms): 49 to 130 s each on 16 vCPUs (AMD EPYC).", "rev-vdW-DF2 relaxation of a slab in VASP, with the learned potential PET-MAD choosing the steps, 11 runs (58 atoms): 481 to 3,386 s each on 16 vCPUs (AMD EPYC, Intel Xeon).", "rev-vdW-DF2 single point on a slab in VASP, with Bader's charges by critic2, 4 runs (58 atoms): 423 to 712 s each on 16 vCPUs (AMD EPYC).", "RPBE, BEEF-vdW and r²SCAN+rVV10 single points on a slab in VASP, 4 runs (58 atoms): 1,560 to 2,923 s each on 16 vCPUs (AMD EPYC, Intel Xeon).", "rev-vdW-DF2 test for spin in VASP, 4 runs (58 atoms): 1,044 to 1,797 s each on 16 vCPUs (AMD EPYC)."]}